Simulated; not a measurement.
{"formula": "V6PdSn", "space_group": "Pm-3", "property": "magnetic ordering temperature, exchange couplings and magnons", "method": {"name": "r²SCAN linear response, with a classical Monte Carlo", "program": "The DFT code and UppASD 6.0.2"}, "notes": ["The spins are turned slightly, with all the electrons free to relax, and the energy is mapped on E = −Σ J e·e over pairs of unit vectors, so a positive J favours parallel spins.", "The model leaves out anisotropy, which can hold a collinear order against a small gain.", "The Curie–Weiss temperature is much rougher than an ordering temperature, and can have the wrong sign where couplings compete.", "A coupling's neighbours are the number of such pairs that an atom of its first site has, on average.", "The values leave out spin–orbit coupling.", "The remaining notes are on the crystal's structure and ground state.", "r²SCAN can give a metal moments that are too large, or that the real one lacks, and can choose the wrong order."], "caution": "Some of these results are doubtful; see the notes after them.", "structure": {"cell": {"a": 4.907}, "sites": [["V", "6f", 0.2428, 0, 0.5], ["Pd", "1a", 0, 0, 0], ["Sn", "1b", 0.5, 0.5, 0.5]], "relaxed_in": "r²SCAN", "starting_structure": "a calculated one from the Open Quantum Materials Database"}, "values": {"neel_temperature_K": null, "mean_field_temperature_K": null, "curie_weiss_temperature_K": -97, "model_keeps_the_order": false, "magnon_bandwidth_meV": null, "mean_spins_with_what_they_induce_μB": {"V": 1.49}, "chief_couplings": [{"pair": "V–V", "distance_Å": 2.38, "neighbours": 1, "spins": "opposed", "J_meV": -38.4}, {"pair": "V–V", "distance_Å": 2.52, "neighbours": 1, "spins": "opposed", "J_meV": -50.0}, {"pair": "V–V", "distance_Å": 3.01, "neighbours": 8, "spins": "half opposed", "J_meV": {"from": -14.2, "to": 2.9}}, {"pair": "V–V", "distance_Å": 4.55, "neighbours": 2, "spins": "opposed", "J_meV": -5.4}, {"pair": "V–V", "distance_Å": 4.55, "neighbours": 4, "spins": "half opposed", "J_meV": -2.9}, {"pair": "V–V", "distance_Å": 4.55, "neighbours": 2, "spins": "parallel", "J_meV": 1.0}, {"pair": "V–V", "distance_Å": 4.63, "neighbours": 4, "spins": "parallel", "J_meV": 5.8}, {"pair": "V–V", "distance_Å": 4.63, "neighbours": 4, "spins": "opposed", "J_meV": 3.1}, {"pair": "V–V", "distance_Å": 4.91, "neighbours": 2, "spins": "parallel", "J_meV": 12.2}, {"pair": "V–V", "distance_Å": 4.91, "neighbours": 2, "spins": "parallel", "J_meV": -3.3}, {"pair": "V–V", "distance_Å": 4.91, "neighbours": 2, "spins": "parallel", "J_meV": 2.3}, {"pair": "V–V", "distance_Å": 5.46, "neighbours": 2, "spins": "opposed", "J_meV": 6.7}, {"pair": "V–V", "distance_Å": 5.46, "neighbours": 2, "spins": "opposed", "J_meV": 1.9}]}, "ground_state": {"method": "r²SCAN", "program": "dft", "energy_above_hull_meV_per_atom": 57, "magnetic_order": "antiferromagnetic"}, "notes_on_the_results": {"notes": ["The state that began with all its spins parallel has moments of quite other sizes, and lies 22 meV per spin above this order in r²SCAN, which is far less than in the model. So its spins don't follow the model, and none of these values can be relied on.", "In this calculation it is a metal.", "All of one atom's couplings add up to: V +105 meV. In such a sum each counts as positive where it favours this order. The model fades them out between 12 and 24 Å, and each sum is of the faded ones, though the chief couplings are given whole. Pairs that the crystal's symmetry relates have different couplings in this order, which no Heisenberg model on a rigid lattice would give. One cause may be that the order strains the cell, so that the pairs' lengths differ from those listed by up to 0.07 Å. The couplings are therefore averaged, and then add up to: V +95.3 meV. In the model, parallel spins lie 60 meV per spin above this order, with the structure held.", "Cooled in UppASD, the model ends in a spiral or canted state, 17 meV per spin below this order. That gain is 26.5% of the cooled state's energy. In that state the V–V pairs at 4.91 Å that are parallel in this order have a mean cosine of −0.33, and the V–V pairs at 5.46 Å that are opposed in this order have a mean cosine of +1.00. That is for the averaged couplings. With those that were calculated, a small turn lowers this order's energy markedly, so a canted state or another order may lie lower.", "In a classical Monte Carlo (UppASD) the cooled state orders at 241 K, against 501 K in mean field. Since that state isn't the collinear order that was calculated, neither of its temperatures is given as a value. Couplings from small turns may not hold so far from the calculated order, so they suggest only that turning some spins would lower it.", "The response is on a k-mesh of 686 points, with a smearing of 0.1 eV.", "A metal's distant couplings converge slowly. In our test on 142 metals of up to 16 atoms, by the force theorem, a k-mesh 1.5 times as fine, with the couplings faded out by 36 Å, changed the mean-field temperature by a median 1%. It changed those stiffnesses and magnon speeds that we would give as values by a median 3%, and one in ten by over 14%, and it reversed the order's stability against small turns in 9 of the metals.", "The remaining notes are on the crystal's structure and ground state.", "In its magnetic order, a distortion strains the crystal by up to 1.3% and shifts atoms by up to 0.03 Å, which is averaged out in the structure that is given."]}, "run_times": {"this_property": ["r²SCAN single point (8 atoms, 128 k-points, spin-polarised, light settings): 10 s on 4 vCPUs (AMD EPYC).", "r²SCAN single point with exchange couplings (8 atoms, 686 k-points, spin-polarised): 12 min on 16 vCPUs (Intel Xeon).", "UppASD, classical Heisenberg Monte Carlo temperature scan with the model's ground state (6 spins and 8,784 couplings per cell, supercells of some thousands of spins): 12 min on 4 vCPUs (AMD EPYC).", "Together these used 4.0 vCPU-hours."]}}